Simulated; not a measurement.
{"formula": "Rh2P", "space_group": "Fm-3m", "property": "plasma frequency and Fermi velocity", "method": {"name": "r²SCAN", "program": "The DFT code and BoltzTraP2 26.3.1", "known_error": "In our tests on 28 metals, its plasma frequencies missed the measured ones by 13% in the median and were mostly too high, most of all in the magnets Fe and FeSn, at 1.7 and 2.6 times the measured."}, "notes": ["BoltzTraP2 interpolated the bands from 165 irreducible k-points. The sums over the Fermi surface are at 300 K, without spin–orbit coupling. The plasma frequency is Drude's, unscreened. All electrons are taken to have one mean free path λ, which isn't calculated. Correlations that make electrons heavier are left out."], "structure": {"cell": {"a": 5.507}, "sites": [["Rh", "8c", 0.25, 0.25, 0.25], ["P", "4a", 0, 0, 0]], "relaxed_in": "r²SCAN", "starting_structure": "a measured one from the Crystallography Open Database"}, "values": {"plasma_frequency_eV": 6.88, "rms_fermi_velocity_1e5_m_per_s": 9.14, "resistivity_times_mean_free_path_1e-16_ohm_m2": 9.57}, "ground_state": {"method": "r²SCAN", "program": "dft", "energy_above_hull_meV_per_atom": 0, "magnetic_order": "none"}, "run_times": {"this_property": ["r²SCAN single point with band energies, 3 runs (3 atoms, 1,024 k-points): from 2 s (bands at 72 k-points) to 4 s (bands at 320 k-points) on 4 vCPUs (AMD EPYC), summing to 8 s.", "BoltzTraP2, band interpolation and Boltzmann transport, 2 runs (3 atoms, 3 bands): 5 s (165 irreducible k-points) and 6 s (72 irreducible k-points) on 4 vCPUs (AMD EPYC).", "Together these used 76 vCPU-seconds."]}}